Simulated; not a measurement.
{"material": "amorphous SiO₂/largely crystalline HfO₂ with an oxide layer of 75% La and 25% Sn", "family": "dipole layers between amorphous silica and largely crystalline hafnia", "design": {"dopant": "Sn", "codopant": "La", "share": 75}, "added_cations_1e14_per_cm2": {"La": 5.44, "Sn": 1.81}, "method": "Learned potentials made this structure. NEP89 quenched the two films, and PET-MAD relaxed them, and then, with every mass set to 25 u, melted the middle of the stack at 5000 K, held it at 3200 K for 4.5 ps, cooled it to 1400 K in 9 ps and then to 100 K, and relaxed it. r²SCAN at 500 eV (PAW, Γ point, dipole correction) then relaxed it for up to 12 steps, towards 0.12 eV/Å. Atoms tagged 0 stayed where the potentials put them, and those tagged 2 moved as one body. The undoped stacks' and crystalline oxides' values were calculated beforehand in the DFT code, with the same PAW files. A threshold shift is the vacuum step of a blank, which is the same stack with a layer of HfO₂, less this stack's.", "check_against_measurements": "This method missed its check: for six elements, differences between mean shifts were 0.32 V off, where 0.25 was allowed and predicting no change gives 0.44. That supports a large change's direction, and not its size. The other quantities are unchecked. No measured shift was compared for Sn.", "limits": "There is no silicon channel, gate metal or fixed charge, and the layer was put at the interface by hand. The potentials have no explicit long-range electrostatics. PET-MAD's energies favour large dipoles more than r²SCAN's do, so it probably exaggerates differences between layers. The slab's free faces can set its gap. The melt's height is fixed by an assumed volume for each oxide, which the added thickness mostly repeats.", "note": "This is one small glass. Its step scatters from glass to glass by 0.6 to 1.2 V, depending on the layer, so only the mean of many is a prediction. A state's shares are as the DFT code divides it among the atoms, and another division would give other shares.", "zero_of_the_shifts": "The blank only adds HfO₂ to HfO₂, which should shift nothing, yet its vacuum step lies 0.26 ± 0.05 V from that of the stack with no layer, for an unknown cause. So the zero of these shifts is unsure by about that much, and those from the blank were mostly more negative than the measured ones.", "threshold_shift_of_all_cells_V": {"mean": -0.511, "standard_error": 0.065, "cells": 123, "mean_from_the_stack_with_no_layer": -0.237}, "r2SCAN": {"vacuum_step_hafnia_less_silica_eV": -0.769, "slab_gap_eV": 1.786, "highest_filled_state_shares": {"O": 0.95, "Si": 0.0, "Hf": 0.04, "La": 0.01, "Sn": 0.0}, "lowest_empty_state_shares": {"O": 0.54, "Si": 0.08, "Hf": 0.0, "La": 0.01, "Sn": 0.37}, "threshold_shift_V": -0.521, "largest_force_left_eV_per_angstrom": 1.625, "dopants": {"La": {"effective_coordination_number": 5.53, "oxygen_bond_angstrom": 2.431, "share_of_its_oxygens_on_Si": 0.37, "share_of_its_oxygens_on_Hf": 0.67}, "Sn": {"effective_coordination_number": 4.88, "oxygen_bond_angstrom": 2.08, "share_of_its_oxygens_on_Si": 0.67, "share_of_its_oxygens_on_Hf": 0.33}}, "Si_O_Si_bridges": 41, "oxygens_on_one_Si": 14, "O_O_bonds": 0}, "structure_from_the_learned_potentials": {"cell_angstrom": [10.5, 10.5, 29.0], "elements": "O O O Si O Si Si Si Si O O O Si O O Si O O Si O Si O O Si O Si O Si O Si O O O O O Si O O Si O Si O O O O O O Si O O O O O O O Si O Si Si Si Si O Si O O O O O Si O O O O Hf O Hf Hf O O O O O O O O O Hf Hf O O O Hf O Hf O O O O Hf O Hf O O O Hf O Hf Hf O O O O Hf Hf Hf O Hf Hf O Hf O O O Hf Hf Hf O O O Hf O Hf O O O O O O O O Hf O O O O O O La La O O Sn La O La O Sn O La O O O O O La", "tags": "101001111001011111000011000010001111110101010010000100011110101101010100221221221222211121211122222122112111212212211112111122121221112121111222111111111111111111111", "positions_angstrom": [[3.202, 5.534, 9.728], [8.64, 5.703, 7.384], [2.258, 9.824, 8.975], [5.654, 4.928, 6.574], [6.681, 10.021, 8.683], [5.945, 0.937, 8.999], [8.854, 6.896, 15.83], [1.566, 3.796, 11.942], [1.844, 4.931, 9.134], [6.353, 4.644, 8.02], [8.553, 8.902, 7.265], [7.599, 7.034, 14.83], [1.719, 0.686, 8.364], [9.115, 2.036, 10.686], [7.377, 3.674, 11.909], [7.265, 7.858, 11.231], [4.756, 0.417, 10.03], [8.374, 8.356, 12.295], [2.967, 1.622, 5.795], [2.766, 3.223, 5.484], [8.082, 9.222, 8.763], [2.188, 3.916, 7.853], [7.852, 7.94, 9.7], [10.068, 0.8, 10.289], [8.873, 7.211, 5.236], [7.969, 4.474, 8.23], [9.904, 9.843, 5.224], [2.728, 4.519, 6.438], [6.808, 6.283, 11.334], [0.227, 0.651, 5.765], [0.451, 7.987, 6.606], [4.494, 1.259, 5.302], [9.23, 5.66, 12.022], [9.229, 10.176, 9.463], [8.336, 4.654, 9.756], [2.584, 8.276, 9.297], [0.929, 1.405, 9.593], [3.874, 9.886, 12.42], [8.563, 2.838, 5.842], [0.717, 2.557, 12.551], [8.208, 5.837, 5.813], [6.717, 2.052, 9.866], [2.876, 1.287, 7.39], [0.072, 0.122, 11.686], [8.455, 3.114, 7.456], [5.592, 3.574, 5.708], [8.891, 8.256, 16.7], [9.53, 8.482, 6.052], [0.432, 0.506, 7.381], [6.58, 5.996, 5.765], [1.726, 0.815, 5.103], [1.647, 7.672, 10.449], [4.114, 5.325, 6.699], [0.811, 6.047, 8.392], [7.326, 1.817, 5.427], [3.194, 10.105, 13.945], [1.858, 0.511, 13.646], [0.467, 0.998, 13.0], [4.665, 9.615, 11.019], [1.43, 6.865, 7.14], [7.586, 2.165, 11.256], [1.761, 5.754, 5.989], [7.949, 5.08, 11.282], [1.138, 4.144, 10.397], [8.563, 4.352, 5.157], [3.143, 3.737, 12.264], [5.712, 1.647, 7.541], [4.032, 8.382, 10.13], [5.797, 2.002, 5.97], [6.07, 8.931, 11.471], [2.737, 7.598, 7.77], [9.898, 2.016, 5.461], [8.259, 3.048, 22.083], [9.733, 10.047, 23.468], [4.288, 8.026, 19.48], [9.734, 3.047, 23.468], [1.895, 8.297, 22.365], [6.79, 8.291, 20.257], [0.528, 4.795, 23.836], [3.008, 6.547, 22.08], [4.694, 6.687, 13.53], [5.729, 6.549, 21.886], [8.587, 1.298, 23.896], [3.336, 4.797, 23.894], [8.257, 6.55, 22.084], [1.944, 4.804, 20.313], [5.577, 2.753, 19.631], [0.619, 10.193, 19.61], [0.528, 8.298, 23.839], [6.955, 4.849, 20.24], [5.728, 10.047, 21.887], [5.203, 9.856, 19.612], [10.166, 1.672, 18.825], [5.492, 6.445, 19.723], [0.482, 3.046, 21.88], [5.776, 1.297, 23.843], [3.01, 3.047, 22.08], [8.588, 8.299, 23.897], [4.482, 3.046, 23.47], [7.138, 1.518, 20.274], [7.146, 1.298, 22.372], [3.335, 1.298, 23.893], [10.185, 3.413, 15.33], [2.865, 8.783, 14.771], [7.147, 4.798, 22.37], [9.412, 7.019, 19.199], [3.25, 4.616, 17.357], [8.056, 8.4, 18.547], [0.479, 10.046, 21.881], [4.589, 4.64, 19.072], [0.48, 6.548, 21.881], [8.589, 4.8, 23.896], [5.39, 0.497, 16.442], [7.144, 8.298, 22.373], [1.898, 4.795, 22.365], [4.169, 10.106, 17.823], [0.801, 6.408, 19.677], [0.911, 3.085, 19.666], [6.851, 6.649, 18.267], [4.479, 10.047, 23.471], [1.189, 10.017, 17.728], [4.324, 6.403, 16.711], [4.478, 1.231, 19.988], [8.359, 5.174, 18.759], [1.896, 1.298, 22.364], [9.733, 6.548, 23.468], [8.146, 3.322, 18.151], [5.777, 4.796, 23.84], [10.059, 4.627, 19.622], [4.48, 6.546, 23.47], [5.732, 3.046, 21.886], [5.644, 6.588, 15.165], [4.141, 3.055, 16.561], [9.147, 9.918, 19.306], [3.335, 8.297, 23.892], [1.436, 8.34, 20.141], [0.528, 1.298, 23.836], [6.05, 9.366, 15.553], [2.521, 4.72, 15.377], [6.748, 10.005, 18.235], [8.153, 1.216, 18.508], [3.007, 10.047, 22.081], [8.256, 10.048, 22.084], [5.776, 8.297, 23.846], [6.168, 1.92, 17.862], [6.399, 1.658, 15.012], [1.821, 6.276, 17.975], [3.317, 6.416, 11.792], [7.686, 10.192, 14.095], [1.704, 1.273, 20.293], [1.724, 3.312, 17.887], [0.698, 4.964, 14.788], [2.841, 8.304, 17.133], [8.708, 1.072, 16.572], [7.808, 3.292, 15.796], [10.248, 6.698, 14.932], [10.286, 7.401, 12.364], [8.749, 5.536, 16.73], [0.493, 1.392, 16.427], [7.223, 1.054, 12.322], [9.883, 0.794, 14.16], [6.022, 4.657, 15.042], [1.159, 5.162, 12.838], [3.969, 0.684, 14.904], [4.383, 3.126, 14.334]]}, "structure_after_r2SCAN": {"cell_angstrom": [10.5, 10.5, 29.0], "elements": "O O O Si O Si Si Si Si O O O Si O O Si O O Si O Si O O Si O Si O Si O Si O O O O O Si O O Si O Si O O O O O O Si O O O O O O O Si O Si Si Si Si O Si O O O O O Si O O O O Hf O Hf Hf O O O O O O O O O Hf Hf O O O Hf O Hf O O O O Hf O Hf O O O Hf O Hf Hf O O O O Hf Hf Hf O Hf Hf O Hf O O O Hf Hf Hf O O O Hf O Hf O O O O O O O O Hf O O O O O O La La O O Sn La O La O Sn O La O O O O O La", "tags": "101001111001011111000011000010001111110101010010000100011110101101010100221221221222211121211122222122112111212212211112111122121221112121111222111111111111111111111", "positions_angstrom": [[3.143, 5.862, 9.665], [8.64, 5.703, 7.384], [2.127, 9.757, 9.021], [5.654, 4.928, 6.574], [6.681, 10.021, 8.683], [5.973, 0.946, 8.968], [9.382, 7.189, 15.05], [1.918, 3.986, 11.809], [1.913, 4.997, 9.082], [6.353, 4.644, 8.02], [8.553, 8.902, 7.265], [7.986, 7.171, 14.272], [1.719, 0.686, 8.364], [9.214, 2.039, 10.683], [7.422, 3.536, 11.898], [7.466, 7.742, 11.11], [4.818, 0.392, 10.004], [8.86, 8.093, 11.877], [2.967, 1.622, 5.795], [2.766, 3.223, 5.484], [8.082, 9.222, 8.763], [2.188, 3.916, 7.853], [7.836, 7.851, 9.547], [10.132, 0.802, 10.202], [8.873, 7.211, 5.236], [7.969, 4.474, 8.23], [9.904, 9.843, 5.224], [2.728, 4.519, 6.438], [6.963, 6.182, 11.342], [0.227, 0.651, 5.765], [0.451, 7.987, 6.606], [4.494, 1.259, 5.302], [9.355, 5.341, 12.085], [9.222, 10.18, 9.453], [8.408, 4.61, 9.745], [2.523, 8.203, 9.351], [0.961, 1.494, 9.528], [3.992, 9.905, 12.304], [8.563, 2.838, 5.842], [1.381, 2.54, 12.254], [8.208, 5.837, 5.813], [6.78, 2.084, 9.778], [2.876, 1.287, 7.39], [0.296, 0.081, 11.509], [8.455, 3.114, 7.456], [5.592, 3.574, 5.708], [9.378, 8.532, 15.925], [9.53, 8.482, 6.052], [0.432, 0.506, 7.381], [6.58, 5.996, 5.765], [1.726, 0.815, 5.103], [1.455, 7.715, 10.643], [4.114, 5.325, 6.699], [0.811, 6.047, 8.392], [7.326, 1.817, 5.427], [3.321, 10.137, 13.795], [1.817, 0.354, 13.636], [0.697, 1.123, 12.694], [4.801, 9.576, 10.959], [1.43, 6.865, 7.14], [7.655, 2.034, 11.145], [1.761, 5.754, 5.989], [8.038, 4.927, 11.27], [1.247, 4.246, 10.347], [8.563, 4.352, 5.157], [3.522, 4.087, 12.015], [5.712, 1.647, 7.541], [3.958, 8.376, 10.179], [5.797, 2.002, 5.97], [6.174, 8.727, 11.387], [2.737, 7.598, 7.77], [9.898, 2.016, 5.461], [8.807, 3.1, 21.304], [10.281, 10.1, 22.688], [4.753, 8.12, 18.953], [10.282, 3.1, 22.688], [2.443, 8.349, 21.585], [7.291, 8.267, 19.446], [1.077, 4.848, 23.056], [3.556, 6.599, 21.3], [5.072, 6.656, 13.622], [6.278, 6.601, 21.106], [9.136, 1.351, 23.117], [3.884, 4.85, 23.114], [8.805, 6.603, 21.304], [2.399, 4.899, 19.416], [5.979, 2.807, 19.018], [1.016, 10.293, 18.925], [1.076, 8.35, 23.059], [7.462, 4.958, 19.363], [6.276, 10.1, 21.107], [5.676, 9.937, 19.04], [10.567, 1.723, 18.161], [5.943, 6.501, 18.83], [1.03, 3.099, 21.1], [6.325, 1.349, 23.063], [3.559, 3.1, 21.3], [9.136, 8.352, 23.117], [5.03, 3.098, 22.69], [7.618, 1.574, 19.558], [7.694, 1.351, 21.592], [3.883, 1.35, 23.114], [10.909, 3.6, 14.834], [3.081, 8.766, 14.546], [7.695, 4.851, 21.59], [9.797, 7.08, 18.396], [3.624, 4.616, 17.023], [8.497, 8.536, 17.82], [1.027, 10.098, 21.101], [4.987, 4.632, 18.633], [1.028, 6.6, 21.102], [9.137, 4.852, 23.116], [5.716, 0.604, 16.007], [7.692, 8.351, 21.594], [2.446, 4.848, 21.585], [4.516, 10.248, 17.364], [1.112, 6.455, 18.943], [1.264, 3.131, 18.984], [7.359, 6.718, 17.268], [5.027, 10.099, 22.691], [1.62, 10.12, 17.073], [4.852, 6.438, 16.776], [4.918, 1.293, 19.434], [8.818, 5.206, 17.906], [2.444, 1.35, 21.584], [10.281, 6.6, 22.688], [8.739, 3.411, 17.126], [6.325, 4.849, 23.061], [10.416, 4.687, 18.936], [5.028, 6.598, 22.691], [6.28, 3.099, 21.106], [6.208, 6.624, 15.165], [4.524, 3.088, 16.221], [9.567, 9.994, 18.601], [3.883, 8.35, 23.112], [1.883, 8.358, 19.238], [1.076, 1.351, 23.056], [6.315, 9.368, 15.157], [3.144, 4.988, 14.951], [7.137, 10.11, 17.581], [8.568, 1.331, 17.774], [3.555, 10.1, 21.301], [8.805, 10.101, 21.304], [6.324, 8.35, 23.066], [6.61, 2.029, 17.275], [6.708, 1.7, 14.521], [1.845, 6.196, 16.971], [3.868, 6.413, 11.86], [8.061, 10.15, 13.902], [2.168, 1.349, 19.518], [2.052, 3.315, 17.183], [1.213, 5.368, 15.005], [3.245, 8.401, 16.846], [9.05, 0.913, 15.908], [8.519, 3.212, 14.794], [10.727, 7.16, 14.038], [10.577, 6.943, 11.993], [9.691, 5.797, 15.855], [0.996, 1.485, 15.834], [7.275, 0.808, 12.024], [9.869, 1.418, 13.586], [6.623, 4.729, 14.867], [1.427, 5.395, 12.638], [4.12, 0.802, 14.603], [4.892, 3.281, 14.042]]}, "run_times": ["melt and quench of 2 cells with the learned potential PET-MAD, 64 runs (165 atoms): 2,073 to 5,273 s each on 4 vCPUs (AMD EPYC, Intel Xeon).", "r²SCAN relaxation, 128 runs (165 atoms): 131 to 2,076 s each on 16 vCPUs (AMD EPYC, Intel Xeon).", "HSE06 single point, 4 runs (165 atoms): 405 to 463 s each on 16 vCPUs (AMD EPYC)."]}